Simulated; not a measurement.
{"formula": "KPbPaS4", "space_group": "Imma", "property": "refractive index and optical absorption", "method": {"name": "r²SCAN+rVV10 by independent particles, moved to HSE06's gap, without excitons, local fields, phonons or spin–orbit coupling", "program": "dft", "known_error": "In our tests on 54 crystals with direct gaps over 1.2 eV, it missed the refractive index measured below the gap by 3% on average, while Abbe numbers were about a quarter too high, and absorption near the edge was often only half the measured."}, "notes": ["If p, d or f levels of Pb and Pa form a band edge, spin–orbit coupling mixes them, which can brighten a weak or forbidden transition, though not one that parity forbids, and can shrink the spread between polarisations. r²SCAN+rVV10 misplaces the f levels of Pa, so the transitions from or to them are unreliable.", "The onsets share the error of HSE06's gap. In our three tests on gaps that end in an empty f level, HSE06 without spin–orbit coupling lay 0 to 1.1 eV above the measured optical gap.", "Coordinates of k are in the reciprocal axes of the conventional cell.", "The remaining notes are on the crystal's structure and ground state.", "Few compounds of Pa have been made, so a missing competing phase is likelier than usual.", "Without spin–orbit coupling, the gap in r²SCAN+rVV10 of a compound of Pb, Bi or Po can be far wider than the real one, as it is in PbTe and Bi₂Te₃.", "With spin–orbit coupling a gap in r²SCAN+rVV10 is usually too narrow, so it needn't be nearer the real one than the gap without."], "caution": "Some of these results are doubtful; see the notes after them.", "structure": {"cell": {"a": 8.271, "b": 8.551, "c": 12.255}, "sites": [["K", "4e", 0, 0.25, 0.6254], ["Pb", "4a", 0, 0, 0], ["Pa", "4c", 0.25, 0.25, 0.25], ["S", "8h", 0, 0.0468, 0.2414], ["S", "8i", 0.2376, 0.25, 0.0403]], "relaxed_in": "r²SCAN+rVV10", "starting_structure": "a calculated one from the Alexandria database"}, "values": {"refractive_index_at_long_wavelengths": 2.35, "electronic_permittivity": 5.5, "refractive_index_at_589_nm": 2.52, "refractive_index_at_589_nm_by_polarisation": {"along a": 2.55, "along b": 2.4, "along c": 2.6}, "birefringence_at_long_wavelengths": 0.165, "birefringence_at_589_nm": 0.209, "abbe_number": null, "onset_of_direct_absorption_at_1_per_μm_eV": 2.9, "onset_above_band_gap_eV": 0.33, "onset_of_direct_absorption_at_10_per_μm_eV": 3.11, "direct_absorption_at_589_nm_per_μm": 0, "efficiency_of_an_ideal_solar_cell_0.5_μm_thick_by_direct_absorption_percent": 5.9}, "ground_state": {"method": "r²SCAN+rVV10", "program": "dft", "energy_above_hull_meV_per_atom": 51, "magnetic_order": "none"}, "notes_on_the_results": {"notes": ["Every transition is moved up by 0.83 eV, which makes the least direct gap 2.63 eV, as in HSE06. The band gap in HSE06 is 2.57 eV, and without phonons nothing is absorbed between the two.", "The transition across r²SCAN+rVV10's least direct gap, at the zone-boundary point k = (0, 0.5, 0.5), is forbidden or nearly so: its Kane energy 2|p|²/m is under 0.01 eV. The first transition at that point whose mean Kane energy is 1 eV or more lies 1.66 eV higher.", "Some polarisation reaches 1 per μm at 2.80 eV, and at 2.93 eV all of them do, a spread of 0.14 eV. By axis, it is first reached at 2.89 eV along a, 2.93 eV along b and 2.80 eV along c. In between, the strongest absorption falls back to 0.87 per μm, at 2.87 eV.", "Up to 10 eV, the mean ε₂, smoothed by 0.1 eV, has a peak of 8.9 at 5.1 eV.", "The mean index rises by 0.1720 from 656 to 486 nm, for an Abbe number of 8.8, which doesn't count, since the crystal absorbs at or near those wavelengths.", "Sunlight (AM1.5G) offers 5.4 mA/cm² above the band gap of 2.57 eV, of which a film 500 nm thick on a mirror, with no reflection at its front, absorbs 2.9 by direct transitions. With only the radiative loss of a perfect absorber with that gap, a film's efficiency would be 5.9%.", "Spin–orbit coupling, which is left out, narrows the least direct gap by 0.24 eV, and may move the onsets by as much."]}, "run_times": {"this_property": ["HSE06 single point with band energies (14 atoms, 3×3×3 k-mesh, bands at 5 k-points): 2.1 min on 16 vCPUs (Intel Xeon).", "r²SCAN+rVV10 single point with independent-particle optics (14 atoms, 48 k-points, 160 bands, k·p interpolation between the k-points): 2.3 min on 4 vCPUs (Intel Xeon).", "r²SCAN+rVV10 single point with independent-particle optics (14 atoms, 48 k-points, 1 k-point for the optics, 51 empty bands): 56 s on 4 vCPUs (Intel Xeon).", "Together these used 47 vCPU-minutes."]}}